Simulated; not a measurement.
{"formula": "Y2Sc3Si4", "space_group": "P2_1/c", "property": "optical response and colour of a metal", "method": {"name": "r²SCAN", "program": "dft", "known_error": "In our tests on 21 metals, its reflectance near 633 nm missed the measured one by 4 percentage points in the median, but by 19 to 28 in copper, TiN and AuAl₂, and in an earlier test by 38 in VN."}, "notes": ["The spectrum is that of independent particles, without local fields or spin–orbit coupling. The free electrons' damping isn't calculated, but taken as 0.1 eV. The transitions between bands are smeared by 0.1 eV, and their lifetimes, which would smooth peaks and dips, are left out.", "A reflectance is a flat surface's at normal incidence, and the colour is that of its mirror reflection in daylight. They and ε are means over polarisations. The film is free-standing and has that mean ε, and the sunlight is AM1.5G. The sphere is far smaller than the wavelength, and a value for a range is a mean over photon energy.", "The lowest plasmon is taken as the first energy at which ε₁ rises through zero with an ε₂ under 2, or under 5 if that zero is sharp. The strongest peak of energy loss can lie far higher. Over 8 eV ε₁ often grazes zero, so the plasmon can be many eV wide, and another zero could have counted. Its energy hasn't been tested against measurement."], "structure": {"cell": {"a": 7.378, "b": 7.401, "c": 7.077, "beta": 108.16}, "sites": [["Y", "4e", 0.3049, 0.1749, 0.4263], ["Sc", "2a", 0, 0, 0], ["Sc", "4e", 0.2503, 0.6789, 0.2507], ["Si", "4e", 0.0063, 0.1214, 0.6275], ["Si", "4e", 0.4223, 0.5359, 0.6339]], "relaxed_in": "r²SCAN", "starting_structure": "a calculated one from the Alexandria database"}, "values": {"unscreened_plasma_energy_of_free_electrons_eV": 2.07, "least_unscreened_plasma_energy_over_polarisations_eV": 1.58, "polarisation_of_plasmon_and_onset": "in the direction in which the crystal conducts best", "lowest_plasmon_eV": 15.33, "interband_onset_eV": null, "reflectance_percent": {"450 nm": 43, "550 nm": 47, "633 nm": 49, "650 nm": 49}, "permittivity_at_633_nm": {"ε1": 3.8, "ε2": 18}, "interband_ε2": {"0.5 eV": 50, "0.75 eV": 25, "1 eV": 15, "1.25 eV": 16, "1.5 eV": 20, "2 eV": 17, "3 eV": 11, "5 eV": 10}, "colour_CIELAB": {"L*": 74, "a*": 0, "b*": 4, "C*": 4}, "sunlight_absorbed_by_an_opaque_piece_percent": 51, "daylight_through_a_10_nm_film_percent": 28, "width_of_hyperbolic_range_eV": 0.0, "absorption_of_a_small_sphere_in_water_um2_per_um3": {"400 to 700 nm": 16, "700 to 1350 nm": 5.6}, "mean_interband_ε2_from_800_to_2500_nm": 22}, "ground_state": {"method": "r²SCAN", "program": "dft", "energy_above_hull_meV_per_atom": 0, "magnetic_order": "none"}, "notes_on_the_results": {"notes": ["The free electrons' plasma energy is 2.07 eV (2.3 at 23° from c, 2.2 along b and 1.6 at 41° from a). The plasmon is given for light polarised in the direction in which the crystal conducts best. That polarisation's ε₁ first rises through zero at 1.10 eV, but with an ε₂ of 16 that is too damped to count as a plasmon. The lowest zero that is sharp, or has little loss, is the plasmon at 15.33 eV.", "Up to 8 eV, the mean ε₂ of the transitions between bands has a local peak of 21 at 1.6 eV. For light polarised in the direction in which the crystal conducts best, the ε₂ of the transitions between bands is already over 1 at 0.3 eV, the lowest energy that is looked at, so no onset is given. A clear window, in which it stays under 1 just above the plasmon, is looked for only where the plasmon lies under 5 eV.", "The absorption of a small sphere of it in water has no strong, clear peak between 0.5 and 5 eV, but rises to 44 μm² per μm³ by 5 eV. The sphere's plasmon needs ε₁ near −3.5 and a small ε₂.", "From 0.3 eV, the lowest energy that is looked at, to 1.10 eV, ε₁ is negative for one polarisation and positive for another, and that is the widest of several such stretches. But to count as hyperbolic it has to be larger in size than ε₂ in both, and no such range is 0.05 eV wide. Within that stretch it comes nearest at 0.83 eV, where ε is −9.7 + 28i at 29° from c and 5.8 + 16i at 48° from a."]}, "run_times": {"this_property": ["r²SCAN single point with independent-particle optics (18 atoms, 168 k-points, 84-point k-mesh for the optics, 229 bands, k·p interpolation between the k-points): 65 s on 16 vCPUs (AMD EPYC)."]}}